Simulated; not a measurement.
{"formula": "LaRhTeO6", "space_group": "P-31c", "property": "lattice thermal conductivity", "of": {"temperature_K": 600}, "method": {"name": "the phonons' Boltzmann equation with three-phonon, four-phonon and isotope scattering, and wave-like tunnelling between branches, on forces from r²SCAN", "program": "The DFT code, phono3py 4.13 and FourPhonon 1.3, with our own scripts for the force constants", "known_error": "In our test of r²SCAN near 300 K on 44 crystals that are bonded in three dimensions, it lay typically 13% above single crystals' measured values and 50% above polycrystals', and one in ten was off by a factor of 2."}, "notes": ["The crystal is taken as perfectly ordered, and any mixing of its elements on one kind of site, as in a solid solution, would usually lower the conductivity, and greatly if their masses differ widely.", "The conductivity is a mean over directions, for the perfect lattice as it is at 0 K, whether or not that survives to this temperature.", "The force constants were fitted to the forces in 78 randomly displaced supercells, with Born charges found by perturbation theory with r²SCAN.", "The strongest bonds set the cubic forces' share, which says little of a loosely held atom.", "The carriers' medians are weighted by the heat that each mode carries, and that of the free path needn't be the product of the other two. These medians follow whichever modes still carry the heat, so more scattering can raise them.", "Branches are counted from the lowest at each wavevector.", "The phonons' mesh has 405 wavevectors, and a listed mode's share of the heat is that of all its equivalent wavevectors together. The modes nearest Γ also stand for the longer waves that the mesh misses, so their shares, and those of the lowest frequencies, depend on the mesh.", "Tunnelling between branches is in the conductivity, and is left out of the shares of the heat and of the medians.", "Wavevectors q are in the reciprocal axes of the conventional cell.", "The values leave out spin–orbit coupling.", "The remaining notes are on the crystal's structure and ground state.", "In our tests on compounds of Rh, Ir, Pd, Pt or Au with oxygen or a halogen, the gap in r²SCAN was typically 30 to 50% narrower than HSE06's, which may itself be too wide."], "values": {"conductivity_W_per_m_K": 4.0, "conductivity_by_axis_W_per_m_K": {"a": 4.5, "b": 4.5, "c": 3.1}, "isotopically_pure_conductivity_W_per_m_K": 4.1, "conductivity_in_100_nm_grains_W_per_m_K": 3.4, "conductivity_by_axis_within_one_100_nm_grain_W_per_m_K": {"a": 3.8, "b": 3.8, "c": 2.5}, "frequency_below_which_heat_is_carried_in_100_nm_grains_cm-1": {"50%": 81, "90%": 294}, "percent_of_heat_by_the_lowest_three_branches_in_100_nm_grains": 47, "lattice_thermal_diffusivity_mm2_per_s": 1.5, "isochoric_heat_capacity_MJ_per_m3_K": 2.78, "heat_carriers": {"median_free_path_nm": 12, "median_speed_km_per_s": 2.5, "median_lifetime_ps": 4.9, "percent_of_heat_capacity_that_carries_half_the_heat": 2.1}, "frequency_below_which_heat_is_carried_cm-1": {"50%": 74, "90%": 277}, "percent_of_heat_by_frequency_cm-1": {"0 to 50": 20, "50 to 100": 51, "100 to 150": 8, "150 to 200": 7, "200 to 250": 2, "250 to 300": 5, "300 to 350": 3, "over 350": 4}, "percent_of_heat_by_branch": {"1": 14, "2": 17, "3": 23, "4": 7, "5": 7, "6": 4, "7 to 54": 28}, "modes_that_carry_the_most_heat": [{"branch": 3, "at": "q = (1/9, 0, 0)", "equivalent_wavevectors": 6, "frequency_cm-1": 51, "speed_km_per_s": 6.1, "lifetime_ps": 16, "percent_of_heat": 7.7}, {"branch": 3, "at": "q = (1/9, 0, 1/5)", "equivalent_wavevectors": 12, "frequency_cm-1": 61, "speed_km_per_s": 5.6, "lifetime_ps": 7.3, "percent_of_heat": 4.8}, {"branch": 2, "at": "q = (1/9, 0, 1/5)", "equivalent_wavevectors": 12, "frequency_cm-1": 30, "speed_km_per_s": 3.0, "lifetime_ps": 19, "percent_of_heat": 3.5}, {"branch": 1, "at": "q = (1/9, 0, 1/5)", "equivalent_wavevectors": 12, "frequency_cm-1": 29, "speed_km_per_s": 3.2, "lifetime_ps": 13, "percent_of_heat": 2.9}, {"branch": 3, "at": "q = (0, 0, 1/5)", "equivalent_wavevectors": 2, "frequency_cm-1": 33, "speed_km_per_s": 5.1, "lifetime_ps": 28, "percent_of_heat": 2.6}, {"branch": 5, "at": "q = (1/9, 0, 2/5)", "equivalent_wavevectors": 12, "frequency_cm-1": 79, "speed_km_per_s": 4.4, "lifetime_ps": 5.7, "percent_of_heat": 1.9}, {"branch": 2, "at": "q = (1/9, 0, 0)", "equivalent_wavevectors": 6, "frequency_cm-1": 28, "speed_km_per_s": 3.4, "lifetime_ps": 11, "percent_of_heat": 1.7}, {"branch": 5, "at": "q = (1/9, 1/9, 0)", "equivalent_wavevectors": 6, "frequency_cm-1": 86, "speed_km_per_s": 4.7, "lifetime_ps": 6.1, "percent_of_heat": 1.3}], "heat_capacity_weighted_anharmonic_linewidth_percent_of_frequency": 2.0, "cubic_forces_at_classical_thermal_displacements_percent_of_harmonic": 19, "four_phonon_percent_of_heat_carrying_phonons_scattering": 7, "tunnelling_percent_of_conductivity": 11}, "structure": {"cell": {"a": 5.238, "c": 10.396}, "sites": [["La", "2b", 0, 0, 0], ["Rh", "2c", "1/3", "2/3", 0.25], ["Te", "2d", "2/3", "1/3", 0.25], ["O", "12i", 0.0135, 0.3723, 0.6457]], "relaxed_in": "r²SCAN", "starting_structure": "a calculated one from the Alexandria database"}, "ground_state": {"method": "r²SCAN", "program": "dft", "energy_above_hull_meV_per_atom": 0, "magnetic_order": "none"}, "notes_on_the_results": {"notes": ["The conductivity would be 7% higher without four-phonon scattering, and 1% higher in the relaxation-time approximation.", "Our own correction for the longest sound waves, which phono3py's mesh samples poorly, gives 10% of the conductivity.", "The grains' walls are taken to scatter every phonon. The conductivity in grains includes 0.44 W/(m K) of tunnelling, which was calculated again with the walls' scattering added to the modes' widths. The values by axis within one grain include tunnelling.", "Tunnelling isn't calculated again for the mean values without four-phonon scattering and with one isotope of each element, but is held at 0.44 W/(m K).", "By the fitted force constants, the lowest optical mode at Γ is 80 cm⁻¹, moving the atoms mostly perpendicular to c, with 38% of its kinetic energy on Te, 33% on Rh and 29% on O; and the lowest mode of the waves that double the cell, at M, is 41 cm⁻¹, moving the atoms mostly perpendicular to c, with 49% of its kinetic energy on La, 23% on Te, 16% on O and 12% on Rh. A mode can be low because its atoms are heavy, so these shares needn't show which atom is held most loosely.", "A separate calculation of its harmonic spectrum, by frozen waves, found no imaginary mode at its own wavevectors."]}, "run_times": {"this_property": ["Drawing of randomly displaced supercells: 2 s on 4 vCPUs (AMD EPYC).", "r²SCAN single point, 76 runs: from 8 s (54 atoms, 2×2×2 k-mesh) to 33 s (90 atoms, 2×2×2 k-mesh) on 16 vCPUs, summing to 22 min.", "r²SCAN single point, 6 runs (54 atoms, 6 k-points): 21 to 26 s each on 4 vCPUs (AMD EPYC), summing to 2.4 min.", "r²SCAN DFPT permittivity and Born charges with their ground state (18 atoms, 75 k-points, further k-points of its own for the field's response): 13 s on 16 vCPUs (AMD EPYC).", "phono3py and FourPhonon, phonon Boltzmann transport with three-phonon scattering and randomly sampled four-phonon processes, after a fit of force constants to given forces (18 atoms, 405 three-phonon q-points): 3.7 min on 16 vCPUs (AMD EPYC).", "Together these used 7.2 vCPU-hours."]}}